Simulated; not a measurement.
{"formula": "MnGe", "space_group": "C2/m", "property": "magnetic ground state among collinear orders", "method": {"name": "r²SCAN", "program": "dft", "known_error": "On metals of V to Ni other than oxides and halides in our tests, it told rightly whether a magnet has a net moment or is an antiferromagnet in 82 of 96, made strong magnets' net moments 14% too large on average, and gave moments to 13 of 22 that have no magnetic order. Its competing phases and elements may have used any of our builds. Put on one zero, their energies agreed within 0.13 meV per atom in nine of ten, but about one magnetic run in fifty ended in another state."}, "notes": ["The moments are spins alone, and a site's is that within a sphere whose radius is about 0.4 of its atom's shortest bond.", "A label such as Mn1 counts that element's sites, in the structure's order.", "Plain r²SCAN's moments in the antiferromagnetic metals that we tested were about right where the measured ones are large, but 1 to 2 μB too high where those are about 2 μB or less. Plain r²SCAN also gives moments, small or large, to many metals that have no magnetic order.", "r²SCAN's large moments on Mn made several metals' volumes over 5% too large in our tests."], "caution": "Some of these results are doubtful; see the notes after them.", "values": {"magnetic_order": "antiferromagnetic", "kind_of_order_is_decided_in_this_method": true, "net_moment_μB_per_formula_unit": 0.0, "site_moments_μB": {"Mn1": [3.22, -3.22], "Mn2": [3.8, -3.8], "Mn3": [3.44, -3.44], "Ge2": [0.15, -0.15]}, "list_of_orders": [{"order": "the ground state's order (spins opposed in none of the Mn1–Mn3 pairs at 2.84 Å, all of the Mn3–Mn3 pairs at 2.84 Å and none of the Mn1–Mn2 pairs at 3.05 Å)", "energy_meV_per_magnetic_atom": -46}, {"order": "spins opposed in all of the Mn1–Mn3 pairs at 2.84 Å, all of the Mn3–Mn3 pairs at 2.84 Å and none of the Mn1–Mn2 pairs at 3.05 Å", "energy_meV_per_magnetic_atom": -39}, {"order": "spins opposed in half of the Mn1–Mn3 pairs at 2.84 Å, all of the Mn3–Mn3 pairs at 2.84 Å and none of the Mn1–Mn2 pairs at 3.05 Å", "energy_meV_per_magnetic_atom": -38}, {"order": "parallel spins", "energy_meV_per_magnetic_atom": 0}]}, "measured": ["Measured on MnGe (B20, P213): saturation moment per atom 0.95 μB (in a saturating field, 5 K, approximate; field-induced technical saturation above about 13 T, helimagnet, magnetization curves).", "Measured on MnGe (cubic B20 (FeSi type), P213): saturation moment per atom 1 μB (ceramic, high-field magnetisation)."], "structure": {"cell": {"a": 12.15, "b": 3.611, "c": 6.471, "beta": 114.19}, "sites": [["Mn", "2a", 0, 0, 0], ["Mn", "2c", 0, 0, 0.5], ["Mn", "4i", 0.2473, 0, 0.3146], ["Ge", "4i", 0.1763, 0, 0.8889], ["Ge", "4i", 0.413, 0, 0.7055]], "relaxed_in": "r²SCAN", "starting_structure": "a calculated one from the Open Quantum Materials Database"}, "ground_state": {"method": "r²SCAN", "program": "dft", "energy_above_hull_meV_per_atom": 53}, "notes_on_the_results": {"notes": ["By their coarse meshes of k-points, the list's energies can be several meV off.", "The crystal's relaxation moved far from the starting structure.", "Another structure of this formula, one built by analogy with a form of NiGe, in space group P6_3/mmc, lies 22 meV per atom below the crystal.", "Spins are parallel out to 2.86 Å, and opposed in all of the Mn3–Mn3 pairs at 2.98 Å and in none of the Mn1–Mn2 pairs at 3.24 Å. The spins form alternating (010) layers, 1.8 Å apart.", "This is the lowest state found from 34 collinear starts. The list's distances and energies, per Mn, are from rougher runs with fewer k-points, on one structure from earlier in the search, far from the final one. With the two compared states relaxed and with the full k-points, this state lies 66 meV per Mn below parallel spins. The list leaves out further states, from −30 up."]}}